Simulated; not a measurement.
{"material": "amorphous SiO₂/largely crystalline HfO₂ with an oxide layer of 50% Ga and 50% Ta", "family": "dipole layers between amorphous silica and largely crystalline hafnia", "design": {"dopant": "Ta", "codopant": "Ga", "share": 50}, "added_cations_1e14_per_cm2": {"Ga": 3.63, "Ta": 3.63}, "method": "Learned potentials made this structure. NEP89 quenched the two films, and PET-MAD relaxed them, and then, with every mass set to 25 u, melted the middle of the stack at 5000 K, held it at 3200 K for 4.5 ps, cooled it to 1400 K in 9 ps and then to 100 K, and relaxed it. r²SCAN at 500 eV (PAW, Γ point, dipole correction) then relaxed it for up to 12 steps, towards 0.12 eV/Å. Atoms tagged 0 stayed where the potentials put them, and those tagged 2 moved as one body. The undoped stacks' and crystalline oxides' values were calculated beforehand in the DFT code, with the same PAW files. A threshold shift is the vacuum step of a blank, which is the same stack with a layer of HfO₂, less this stack's.", "check_against_measurements": "This method missed its check: for six elements, differences between mean shifts were 0.32 V off, where 0.25 was allowed and predicting no change gives 0.44. That supports a large change's direction, and not its size. The other quantities are unchecked. No measured shift was compared for Ga.", "limits": "There is no silicon channel, gate metal or fixed charge, and the layer was put at the interface by hand. The potentials have no explicit long-range electrostatics. PET-MAD's energies favour large dipoles more than r²SCAN's do, so it probably exaggerates differences between layers. The slab's free faces can set its gap. The melt's height is fixed by an assumed volume for each oxide, which the added thickness mostly repeats.", "note": "This is one small glass. Its step scatters from glass to glass by 0.6 to 1.2 V, depending on the layer, so only the mean of many is a prediction. A state's shares are as the DFT code divides it among the atoms, and another division would give other shares.", "zero_of_the_shifts": "The blank only adds HfO₂ to HfO₂, which should shift nothing, yet its vacuum step lies 0.26 ± 0.05 V from that of the stack with no layer, for an unknown cause. So the zero of these shifts is unsure by about that much, and those from the blank were mostly more negative than the measured ones.", "threshold_shift_of_all_cells_V": {"mean": 0.022, "standard_error": 0.058, "cells": 127, "mean_from_the_stack_with_no_layer": 0.29}, "r2SCAN": {"vacuum_step_hafnia_less_silica_eV": -2.565, "slab_gap_eV": 3.82, "highest_filled_state_shares": {"Si": 0.02, "O": 0.96, "Hf": 0.0, "Ga": 0.01, "Ta": 0.01}, "lowest_empty_state_shares": {"Si": 0.0, "O": 0.4, "Hf": 0.58, "Ga": 0.0, "Ta": 0.02}, "threshold_shift_V": 0.483, "largest_force_left_eV_per_angstrom": 0.153, "dopants": {"Ga": {"effective_coordination_number": 3.82, "oxygen_bond_angstrom": 1.836, "share_of_its_oxygens_on_Si": 0.43, "share_of_its_oxygens_on_Hf": 0.64}, "Ta": {"effective_coordination_number": 5.07, "oxygen_bond_angstrom": 1.942, "share_of_its_oxygens_on_Si": 0.5, "share_of_its_oxygens_on_Hf": 0.45}}, "Si_O_Si_bridges": 37, "oxygens_on_one_Si": 22, "O_O_bonds": 0}, "structure_from_the_learned_potentials": {"cell_angstrom": [10.5, 10.5, 29.0], "elements": "Si Si Si O O Si O Si O O O O O Si O Si O Si O O O Si O O Si O O O O O Si Si Si O Si Si O Si O O O O Si O Si O O O O O Si Si O O O Si Si O O O Si O O Si O O O O O O O O Hf O O O Hf O O O O O O O O O O O Hf Hf O O O O Hf O Hf Hf Hf Hf Hf O O O O Hf O Hf O Hf Hf O O O O Hf O O Hf O Hf Hf Hf O O Hf Hf O Hf Hf O O O O Hf O O O O O O O O O O O O Ga O O O Ga O Ta Ga O O O O Ta O O O O Ta Ta O Ga", "tags": "100000100111101010100010000011111100110000011010001111111110111101101000122212212212222111111221112121211212122211211122211221112212212111221221111111111111111111111111", "positions_angstrom": [[4.552, 7.722, 11.361], [4.351, 6.326, 8.786], [2.448, 8.462, 7.937], [2.838, 4.144, 6.097], [7.627, 9.33, 5.24], [5.653, 1.527, 7.687], [5.224, 0.667, 8.972], [7.677, 0.293, 5.934], [6.146, 0.677, 6.367], [1.973, 4.75, 10.429], [8.387, 7.271, 12.744], [4.029, 6.525, 10.376], [3.776, 7.708, 12.781], [7.079, 5.138, 6.04], [8.642, 10.326, 11.949], [1.261, 4.443, 6.347], [1.365, 2.279, 9.415], [0.442, 7.311, 6.288], [4.485, 9.123, 10.591], [1.574, 8.473, 6.554], [0.241, 3.421, 5.546], [9.214, 2.897, 5.862], [6.953, 5.141, 12.045], [8.537, 1.519, 5.203], [8.112, 7.9, 5.87], [5.745, 7.101, 8.628], [7.882, 7.853, 7.491], [10.353, 6.924, 7.739], [10.134, 4.125, 10.374], [0.564, 0.21, 10.924], [10.449, 7.762, 9.227], [9.507, 10.374, 10.58], [7.374, 6.636, 11.585], [10.373, 6.761, 10.489], [7.291, 6.694, 8.48], [4.309, 4.074, 6.776], [6.827, 6.649, 15.15], [6.249, 7.162, 16.591], [3.362, 9.729, 8.285], [4.557, 2.524, 7.088], [8.149, 4.062, 5.478], [8.451, 0.153, 7.352], [8.473, 1.536, 8.22], [9.467, 9.0, 9.665], [4.043, 10.31, 9.622], [7.405, 5.312, 7.631], [1.437, 8.389, 9.194], [3.285, 7.091, 7.852], [7.002, 2.208, 8.29], [9.685, 7.836, 5.435], [2.759, 6.68, 13.528], [6.91, 3.817, 12.955], [7.845, 6.584, 10.01], [1.799, 2.31, 12.023], [0.427, 3.658, 16.083], [0.41, 9.91, 16.127], [1.497, 2.454, 16.128], [8.998, 1.122, 9.67], [2.776, 6.907, 15.163], [4.376, 4.826, 8.21], [1.672, 1.372, 10.74], [6.107, 7.583, 11.714], [2.287, 2.664, 14.687], [0.935, 3.83, 9.458], [0.984, 4.418, 7.967], [3.12, 0.739, 10.516], [6.982, 9.24, 14.683], [9.368, 2.627, 7.46], [9.681, 9.185, 15.335], [7.318, 6.586, 5.305], [1.026, 5.926, 5.709], [5.529, 4.662, 5.85], [1.604, 9.647, 19.637], [3.9, 6.304, 21.974], [6.388, 1.058, 23.733], [3.901, 9.803, 21.976], [6.445, 2.822, 19.725], [6.43, 6.304, 21.777], [1.183, 6.3, 21.798], [5.22, 2.791, 18.148], [6.387, 4.555, 23.731], [3.588, 1.05, 23.794], [5.201, 0.98, 20.057], [8.828, 8.052, 23.797], [1.142, 4.55, 23.754], [6.388, 8.06, 23.727], [9.157, 2.797, 21.982], [4.506, 4.179, 16.037], [6.617, 9.838, 19.684], [4.124, 4.576, 18.046], [7.708, 4.353, 19.677], [9.457, 5.674, 17.539], [7.71, 4.064, 14.387], [6.43, 9.811, 21.773], [2.439, 6.301, 23.377], [7.116, 1.363, 14.688], [1.717, 6.472, 19.633], [6.296, 3.035, 15.687], [10.275, 1.049, 22.277], [9.302, 0.834, 18.539], [7.68, 9.802, 23.361], [3.306, 6.425, 18.064], [1.184, 9.802, 21.796], [0.127, 0.85, 20.137], [5.117, 1.245, 16.138], [2.439, 2.799, 23.377], [7.798, 3.584, 16.851], [10.272, 4.548, 22.279], [0.127, 8.033, 20.034], [7.68, 6.302, 23.364], [2.439, 9.801, 23.378], [9.157, 9.8, 21.98], [2.674, 8.07, 20.201], [5.169, 4.623, 20.015], [6.432, 2.8, 21.774], [9.231, 4.593, 15.744], [8.19, 0.585, 16.887], [7.736, 1.328, 19.651], [7.68, 2.798, 23.363], [3.588, 8.051, 23.793], [5.019, 4.553, 22.258], [1.356, 2.744, 19.645], [6.558, 6.248, 19.696], [1.184, 2.795, 21.795], [3.903, 2.802, 21.978], [9.444, 7.798, 18.236], [4.109, 0.915, 18.13], [0.153, 4.688, 20.148], [5.018, 8.055, 22.255], [5.02, 1.053, 22.257], [3.19, 5.144, 13.283], [1.143, 8.052, 23.754], [8.826, 4.548, 23.795], [10.152, 2.748, 18.509], [10.273, 8.051, 22.279], [0.106, 9.762, 17.805], [8.471, 9.482, 19.124], [1.782, 9.16, 15.792], [1.144, 1.053, 23.754], [8.83, 1.048, 23.796], [5.679, 8.066, 20.042], [9.158, 6.301, 21.985], [3.586, 4.553, 23.792], [7.467, 2.559, 12.176], [2.578, 1.083, 19.588], [7.591, 8.039, 17.037], [0.064, 4.447, 13.132], [0.674, 2.718, 13.329], [0.713, 1.019, 16.158], [2.542, 4.386, 19.352], [9.523, 6.478, 15.133], [9.33, 4.442, 18.87], [2.53, 2.51, 17.419], [2.887, 7.907, 16.781], [8.364, 1.256, 13.075], [9.854, 1.73, 13.966], [5.452, 3.433, 13.71], [4.853, 8.021, 16.494], [1.124, 7.393, 17.833], [8.353, 7.797, 14.572], [8.33, 6.896, 19.538], [3.046, 9.621, 17.992], [1.357, 6.82, 12.744], [5.792, 10.192, 17.885], [0.633, 5.423, 11.574], [6.673, 0.009, 16.016], [5.932, 5.966, 17.716], [3.725, 3.854, 14.349]]}, "structure_after_r2SCAN": {"cell_angstrom": [10.5, 10.5, 29.0], "elements": "Si Si Si O O Si O Si O O O O O Si O Si O Si O O O Si O O Si O O O O O Si Si Si O Si Si O Si O O O O Si O Si O O O O O Si Si O O O Si Si O O O Si O O Si O O O O O O O O Hf O O O Hf O O O O O O O O O O O Hf Hf O O O O Hf O Hf Hf Hf Hf Hf O O O O Hf O Hf O Hf Hf O O O O Hf O O Hf O Hf Hf Hf O O Hf Hf O Hf Hf O O O O Hf O O O O O O O O O O O O Ga O O O Ga O Ta Ga O O O O Ta O O O O Ta Ta O Ga", "tags": "100000100111101010100010000011111100110000011010001111111110111101101000122212212212222111111221112121211212122211211122211221112212212111221221111111111111111111111111", "positions_angstrom": [[4.649, 7.647, 11.342], [4.351, 6.326, 8.786], [2.448, 8.462, 7.937], [2.838, 4.144, 6.097], [7.627, 9.33, 5.24], [5.653, 1.527, 7.687], [5.295, 0.603, 8.954], [7.677, 0.293, 5.934], [6.146, 0.677, 6.367], [1.933, 4.684, 10.404], [8.572, 6.832, 12.517], [4.053, 6.476, 10.375], [3.906, 7.506, 12.771], [7.079, 5.138, 6.04], [8.872, 10.228, 11.922], [1.261, 4.443, 6.347], [1.419, 2.215, 9.269], [0.442, 7.311, 6.288], [4.528, 9.068, 10.607], [1.574, 8.473, 6.554], [0.241, 3.421, 5.546], [9.214, 2.897, 5.862], [6.79, 4.945, 11.823], [8.537, 1.519, 5.203], [8.112, 7.9, 5.87], [5.745, 7.101, 8.628], [7.882, 7.853, 7.491], [10.353, 6.924, 7.739], [10.126, 3.972, 10.345], [0.673, 0.099, 10.736], [10.478, 7.716, 9.204], [9.596, 10.308, 10.477], [7.378, 6.417, 11.474], [10.412, 6.688, 10.44], [7.291, 6.694, 8.48], [4.309, 4.074, 6.776], [6.936, 6.259, 14.723], [6.5, 6.665, 16.219], [3.362, 9.729, 8.285], [4.557, 2.524, 7.088], [8.149, 4.062, 5.478], [8.451, 0.153, 7.352], [8.473, 1.536, 8.22], [9.472, 8.935, 9.602], [4.117, 10.251, 9.606], [7.405, 5.312, 7.631], [1.46, 8.35, 9.204], [3.285, 7.091, 7.852], [7.002, 2.208, 8.29], [9.685, 7.836, 5.435], [2.92, 6.339, 13.324], [6.892, 3.579, 12.67], [7.907, 6.471, 9.943], [1.768, 2.258, 11.832], [0.728, 3.184, 15.852], [0.75, 9.394, 15.735], [1.736, 1.937, 15.818], [9.038, 1.088, 9.652], [2.986, 6.329, 14.965], [4.376, 4.826, 8.21], [1.733, 1.291, 10.572], [6.218, 7.495, 11.651], [2.502, 2.255, 14.384], [0.939, 3.748, 9.411], [0.984, 4.418, 7.967], [3.216, 0.722, 10.478], [7.201, 8.846, 14.362], [9.368, 2.627, 7.46], [9.987, 8.671, 15.016], [7.318, 6.586, 5.305], [1.026, 5.926, 5.709], [5.529, 4.662, 5.85], [1.949, 9.128, 19.254], [4.312, 5.752, 21.556], [6.8, 0.505, 23.315], [4.312, 9.251, 21.558], [6.835, 2.287, 19.29], [6.842, 5.752, 21.358], [1.595, 5.748, 21.379], [5.572, 2.325, 17.722], [6.799, 4.003, 23.312], [4.0, 0.498, 23.376], [5.58, 0.471, 19.654], [9.239, 7.499, 23.378], [1.554, 3.998, 23.335], [6.8, 7.508, 23.308], [9.569, 2.245, 21.564], [4.623, 3.778, 15.748], [6.971, 9.307, 19.257], [4.474, 4.14, 17.751], [8.097, 3.813, 19.272], [9.792, 5.138, 17.127], [7.688, 3.804, 14.101], [6.841, 9.258, 21.354], [2.851, 5.749, 22.959], [7.231, 1.041, 14.359], [2.063, 5.945, 19.262], [6.43, 2.656, 15.408], [10.687, 0.496, 21.859], [9.633, 0.275, 18.093], [8.092, 9.25, 22.943], [3.648, 5.952, 17.792], [1.596, 9.25, 21.378], [0.484, 0.288, 19.714], [5.27, 0.779, 15.801], [2.851, 2.247, 22.958], [8.066, 3.054, 16.449], [10.684, 3.996, 21.861], [0.486, 7.49, 19.629], [8.092, 5.749, 22.946], [2.851, 9.249, 22.959], [9.569, 9.247, 21.562], [3.02, 7.551, 19.818], [5.569, 4.085, 19.646], [6.844, 2.248, 21.356], [9.488, 3.985, 15.216], [8.474, 0.096, 16.466], [8.093, 0.766, 19.24], [8.092, 2.246, 22.945], [3.999, 7.499, 23.375], [5.43, 4.001, 21.839], [1.705, 2.179, 19.213], [6.972, 5.703, 19.298], [1.596, 2.243, 21.376], [4.315, 2.25, 21.56], [9.791, 7.215, 17.797], [4.416, 0.412, 17.77], [0.52, 4.127, 19.731], [5.43, 7.503, 21.837], [5.432, 0.501, 21.839], [3.329, 4.823, 12.951], [1.555, 7.5, 23.336], [9.238, 3.996, 23.376], [10.462, 2.172, 18.127], [10.685, 7.499, 21.861], [0.478, 9.254, 17.405], [8.802, 8.923, 18.669], [2.133, 8.676, 15.4], [1.556, 0.5, 23.336], [9.242, 0.495, 23.377], [6.071, 7.519, 19.634], [9.569, 5.748, 21.566], [3.998, 4.0, 23.374], [7.59, 2.405, 11.864], [2.96, 0.548, 19.3], [7.915, 7.46, 16.607], [0.127, 4.297, 13.164], [0.826, 2.578, 13.253], [0.934, 0.515, 15.645], [2.908, 3.828, 18.984], [9.653, 5.982, 14.865], [9.708, 3.892, 18.415], [2.724, 1.829, 17.122], [3.178, 7.419, 16.484], [8.47, 1.194, 12.893], [9.773, 1.977, 13.959], [5.504, 3.019, 13.403], [5.122, 7.534, 16.205], [1.459, 6.874, 17.452], [8.573, 7.354, 14.359], [8.724, 6.366, 19.155], [3.354, 9.145, 17.627], [1.485, 6.6, 12.654], [6.104, 9.684, 17.484], [0.563, 5.313, 11.524], [6.891, -0.38, 15.64], [6.26, 5.455, 17.34], [3.848, 3.532, 14.038]]}, "run_times": ["melt and quench of 2 cells with the learned potential PET-MAD, 64 runs (168 atoms): 1,980 to 5,431 s each on 4 vCPUs (AMD EPYC, Intel Xeon).", "r²SCAN relaxation, 128 runs (168 atoms): 87 to 1,129 s each on 16 vCPUs (AMD EPYC, Intel Xeon).", "HSE06 single point, 4 runs (168 atoms): 411 to 964 s each on 16 vCPUs (AMD EPYC, Intel Xeon)."]}